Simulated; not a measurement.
{"formula": "Ta4AlC3", "space_group": "P6_3/mmc", "property": "vacancy", "of": {"defect": "Al vacancy", "charge": 0}, "method": {"name": "r²SCAN supercell, relaxed in a fixed cell", "program": "dft", "known_error": "In 25 pure metals the vacancy's energy was 0.3 eV from the measured one on average and up to 1.1 eV off; no alloy or metallic compound was checked, and of magnetic compounds only two oxides, whose O vacancies were 0.3 and 0.9 eV too high."}, "notes": ["It is in a supercell of 112 atoms that repeats every 8.3 Å.", "In the compound the chemical potential of Al is at most its element's, and wherever it is lower, the vacancy costs less by as much.", "The values leave out spin–orbit coupling."], "caution": "The crystal's structure or ground state is in some doubt; see the notes after the results.", "values": {"formation_energy_with_its_atom_put_in_its_element_eV": 1.91, "the_same_with_no_atom_moved_eV": 2.01, "element_as": "fcc Al (space group Fm-3m)", "change_of_net_moment_muB": 0.0}, "structure": {"cell": {"a": 3.125, "c": 24.167}, "sites": [["Ta", "4e", 0, 0, 0.1574], ["Ta", "4f", "1/3", "2/3", 0.0553], ["Al", "2c", "1/3", "2/3", 0.25], ["C", "2a", 0, 0, 0], ["C", "4f", "1/3", "2/3", 0.6079]], "relaxed_in": "r²SCAN", "starting_structure": "a measured one from the Crystallography Open Database"}, "ground_state": {"method": "r²SCAN", "program": "dft", "energy_above_hull_meV_per_atom": 4, "magnetic_order": "none"}, "notes_on_the_results": {"notes": ["Relaxing moves the nearest atoms: 6 Ta by under 0.01 Å on average; 6 Al by 0.06 Å inwards on average.", "A learned potential (PET-OMat) gave DFT its first guess, and found no other low minimum by pushing the atoms around this vacancy.", "The remaining notes are on the crystal's structure and ground state.", "Learned potentials relaxed some other structures of this formula and put them higher, and DFT didn't calculate them, so one may still be lower."]}, "run_times": {"this_property": ["Choice of a supercell: 1 s on 16 vCPUs (Intel Xeon).", "The learned potential PET-OMat, relaxations of a supercell with a vacancy (111 atoms, 1 defect position): 55 s on 16 vCPUs (AMD EPYC).", "r²SCAN relaxation in a fixed cell, 2 runs (32 k-points): 96 s (111 atoms, 6 steps) and 3.7 min (112 atoms, 4 steps) on 16 vCPUs (AMD EPYC).", "r²SCAN single point, 6 runs: from 14 s (16 atoms, 224 k-points) to 2.5 min (111 atoms, 147 k-points) on 16 vCPUs (AMD EPYC), summing to 9.2 min.", "Together these used 4.1 vCPU-hours.", "Its runs, timed or not, include those on the perfect crystal, but not any shared ones behind its element's energy."]}}